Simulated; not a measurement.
{"formula": "YPd5In2", "space_group": "I4/mmm", "property": "plasma frequency and Fermi velocity", "method": {"name": "r²SCAN", "program": "The DFT code and BoltzTraP2 26.3.1", "known_error": "In our tests on 28 metals, its plasma frequencies missed the measured ones by 13% in the median and were mostly too high, most of all in the magnets Fe and FeSn, at 1.7 and 2.6 times the measured."}, "notes": ["BoltzTraP2 interpolated the bands from 351 irreducible k-points. The sums over the Fermi surface are at 300 K, without spin–orbit coupling. The plasma frequency is Drude's, unscreened. All electrons are taken to have one mean free path λ, which isn't calculated. Correlations that make electrons heavier are left out."], "values": {"plasma_frequency_eV": 4.04, "rms_fermi_velocity_1e5_m_per_s": 6.15, "resistivity_times_mean_free_path_1e-16_ohm_m2": 19.9, "lowest_plasma_frequency_eV": 3.56, "highest_plasma_frequency_eV": 4.25, "resistivity_times_mean_free_path_along_best_axis_1e-16_ohm_m2": 17.9, "resistivity_times_mean_free_path_along_worst_axis_1e-16_ohm_m2": 25.9}, "structure": {"cell": {"a": 4.25, "c": 15.381}, "sites": [["Y", "2a", 0, 0, 0], ["Pd", "2b", 0, 0, 0.5], ["Pd", "8g", 0, 0.5, 0.1312], ["In", "4e", 0, 0, 0.2547]], "relaxed_in": "r²SCAN", "starting_structure": "a calculated one from the Alexandria database"}, "ground_state": {"method": "r²SCAN", "program": "dft", "energy_above_hull_meV_per_atom": 21, "magnetic_order": "none"}, "notes_on_the_results": {"notes": ["The plasma frequency is 4.25 eV in the ab plane and 3.56 along c, with a root mean square of 4.04. On their own k-mesh, these sums have 0.29 states per eV and atom at the Fermi level.", "The resistivity times λ is 17.9 × 10⁻¹⁶ Ω m² in the ab plane and 25.9 along c, with a harmonic mean of 19.9."]}, "run_times": {"this_property": ["r²SCAN single point with band energies, 2 runs (8 atoms, 400 k-points): 13 s (bands at 60 k-points) and 21 s (bands at 161 k-points) on 4 vCPUs (AMD EPYC).", "r²SCAN single point with band energies, 3 runs (8 atoms, 400 k-points): from 14 s (bands at 351 k-points) to 17 s (bands at 320 k-points) on 16 vCPUs (AMD EPYC), summing to 47 s.", "BoltzTraP2, band interpolation and Boltzmann transport, 3 runs (8 atoms, 4 bands): from 8 s (351 irreducible k-points) to 11 s (161 irreducible k-points) on 4 vCPUs (AMD EPYC), summing to 29 s.", "Together these used 17 vCPU-minutes."]}}